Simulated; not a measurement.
{"formula": "Ti2Fe2Rh2InGa", "space_group": "P-4m2", "property": "electric field gradients and quadrupole couplings", "method": {"name": "r²SCAN", "program": "dft", "known_error": "In our tests on 74 crystals, none a known magnet or with a U, 83 quadrupole couplings lay typically 10% from the measured ones, but small ones can be far off, and in four salts with nearly degenerate d orbitals Fe's Mössbauer splittings were mostly 1.6 to 3 times too large."}, "notes": ["The gradients are for atoms at rest. Vzz is the tensor's principal value of largest size. A coupling is the size of eQVzz/h, for the isotope's tabulated quadrupole moment Q (Stone, IAEA, INDC(NDS)-0833, 2021). A site's number counts its element's sites in the structure's order.", "Spin–orbit coupling is left out, which can move the gradients at and beside In. In our tests it moved some heavy elements' by next to nothing, and Bi's in Bi₂Se₃ by over half.", "The gradients are those of the magnetic state, whose order, uneven filling of the orbitals or slight distortion can give a site a gradient or an asymmetry that the structure's symmetry forbids. Where it makes a site's atoms differ, the largest is given. An NQR line leaves out the hyperfine field of that order, which would split it.", "The remaining notes are on the crystal's structure and ground state.", "r²SCAN puts the magnetic metals Cr, Fe and Co too low in energy beside many of their compounds, so one that has been made can seem unstable, most of all where that element is among its competing phases.", "r²SCAN can give a metal moments that are too large, or that the real one lacks, and can choose the wrong order."], "caution": "Some of these results are doubtful; see the notes after them.", "structure": {"cell": {"a": 4.361, "c": 6.084}, "sites": [["Ti", "1a", 0, 0, 0], ["Ti", "1c", 0.5, 0.5, 0.5], ["Fe", "2g", 0, 0.5, 0.2613], ["Rh", "2g", 0, 0.5, 0.7321], ["In", "1b", 0.5, 0.5, 0], ["Ga", "1d", 0, 0, 0.5]], "relaxed_in": "r²SCAN", "starting_structure": "a calculated one from the Open Quantum Materials Database"}, "values": {"sites": {"Ti1": {"Vzz_1e21_V_per_m2": 0.34, "asymmetry": 0.0, "isotope": "49Ti", "quadrupole_coupling_size_MHz": 2.05, "highest_NQR_line_MHz": 0.439}, "Ti2": {"Vzz_1e21_V_per_m2": 1.09, "asymmetry": 0.0, "isotope": "49Ti", "quadrupole_coupling_size_MHz": 6.48, "highest_NQR_line_MHz": 1.39}, "Fe": {"Vzz_1e21_V_per_m2": -4.66, "asymmetry": 0.14}, "Rh": {"Vzz_1e21_V_per_m2": -1.57, "asymmetry": 0.62}, "In": {"Vzz_1e21_V_per_m2": 1.08, "asymmetry": 0.0, "isotope": "115In", "quadrupole_coupling_size_MHz": 20.1, "highest_NQR_line_MHz": 3.36}, "Ga": {"Vzz_1e21_V_per_m2": 0.14, "asymmetry": 0.0, "Vzz_axis": "along c", "isotope": "69Ga", "quadrupole_coupling_size_MHz": 0.581, "highest_NQR_line_MHz": 0.29}}}, "ground_state": {"method": "r²SCAN", "program": "dft", "energy_above_hull_meV_per_atom": 97, "magnetic_order": "antiferromagnetic"}, "notes_on_the_results": {"notes": ["By Löwdin's projections, Ga's p orbital along the axis of Vzz holds 0.93 electrons, and the two across it 0.93 each on average. These counts move charge from anions to cations, so they compare only between sites with like neighbours, and to about 0.03 electron. In our tests an imbalance of under 0.2 electron followed the gradient poorly.", "At Ti1, Ti2, Fe, Rh and In, a coarser mesh of k-points may change the gradient by up to a quarter, or by 0.04 × 10²¹ V/m² where it is small."]}, "run_times": {"this_property": ["r²SCAN single point with electric field gradients, 2 runs (8 atoms, spin-polarised): 1.9 min (1,694 k-points) and 2.7 min (3,380 k-points) on 16 vCPUs (AMD EPYC).", "r²SCAN single point (8 atoms, 768 k-points, spin-polarised): 38 s on 16 vCPUs (AMD EPYC).", "Together these used 85 vCPU-minutes."]}}